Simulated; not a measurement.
{"material": "amorphous SiO₂/largely crystalline HfO₂ with an oxide layer of 50% Dy and 50% Ra", "family": "dipole layers between amorphous silica and largely crystalline hafnia", "design": {"dopant": "Dy", "codopant": "Ra", "share": 50}, "added_cations_1e14_per_cm2": {"Dy": 3.63, "Ra": 3.63}, "method": "Learned potentials made this structure. NEP89 quenched the two films, and PET-MAD relaxed them, and then, with every mass set to 25 u, melted the middle of the stack at 5000 K, held it at 3200 K for 4.5 ps, cooled it to 1400 K in 9 ps and then to 100 K, and relaxed it. r²SCAN in our DFT code at 500 eV (PAW, Γ point, dipole correction) then relaxed it for up to 12 steps, towards 0.12 eV/Å. Atoms tagged 0 stayed where the potentials put them, and those tagged 2 moved as one body. The undoped stacks' and crystalline oxides' values were calculated beforehand in our DFT code, with the same PAW files. A threshold shift is the vacuum step of a blank, which is the same stack with a layer of HfO₂, less this stack's. The learned potential is poor for open 4f shells, so it melted Y in place of Dy, and only the DFT relaxation tells the two apart. There Dy is trivalent, with its 4f electrons held in the core, so their levels are left out of the gap.", "check_against_measurements": "This method missed its check: for six elements, differences between mean shifts were 0.32 V off, where 0.25 was allowed and predicting no change gives 0.44. That supports a large change's direction, and not its size. The other quantities are unchecked. Measured with Dy alone, in other stacks: about −0.25 V from a 1 nm cap, of which an unknown share reached the interface (Van Elshocht et al., Journal of Vacuum Science and Technology B 27, 209, 2009). No measured shift was compared for Ra.", "limits": "There is no silicon channel, gate metal or fixed charge, and the layer was put at the interface by hand. The potentials have no explicit long-range electrostatics. PET-MAD's energies favour large dipoles more than r²SCAN's do, so it probably exaggerates differences between layers. The slab's free faces can set its gap. The melt's height is fixed by an assumed volume for each oxide, which the added thickness mostly repeats.", "note": "This is one small glass. Its step scatters from glass to glass by 0.6 to 1.2 V, depending on the layer, so only the mean of many is a prediction. A state's shares are as our DFT code divides it among the atoms, and another division would give other shares.", "caution": "Some of these results are doubtful; see the notes after them.", "zero_of_the_shifts": "The blank only adds HfO₂ to HfO₂, which should shift nothing, yet its vacuum step lies 0.26 ± 0.05 V from that of the stack with no layer, for an unknown cause. So the zero of these shifts is unsure by about that much, and those from the blank were mostly more negative than the measured ones.", "threshold_shift_of_all_cells_V": {"mean": -0.805, "standard_error": 0.084, "cells": 126, "mean_from_the_stack_with_no_layer": -0.534}, "r2SCAN": {"vacuum_step_hafnia_less_silica_eV": 0.651, "slab_gap_eV": 3.05, "highest_filled_state_shares": {"O": 0.95, "Si": 0.0, "Hf": 0.05, "Ra": 0.0, "Dy": 0.0}, "lowest_empty_state_shares": {"O": 0.68, "Si": 0.27, "Hf": 0.01, "Ra": 0.02, "Dy": 0.02}, "threshold_shift_V": -1.627, "largest_force_left_eV_per_angstrom": 0.059, "dopants": {"Dy": {"effective_coordination_number": 5.03, "oxygen_bond_angstrom": 2.249, "share_of_its_oxygens_on_Si": 0.52, "share_of_its_oxygens_on_Hf": 0.57}, "Ra": {"effective_coordination_number": 6.18, "oxygen_bond_angstrom": 2.803, "share_of_its_oxygens_on_Si": 0.32, "share_of_its_oxygens_on_Hf": 0.82}}, "Si_O_Si_bridges": 42, "oxygens_on_one_Si": 12, "O_O_bonds": 0}, "structure_from_the_learned_potentials": {"cell_angstrom": [10.5, 10.5, 30.0], "elements": "O O O O O O Si O Si Si Si O O O O O Si Si Si O O O O O O Si Si Si O O O Si O O O O Si O O O O Si O O O O Si Si O O Si Si O O Si O O O O O Si Si Si Si O O O Si O O O Si O O Hf O O Hf O Hf O O O Hf O Hf O O O O Hf O Hf Hf Hf Hf O O O O O O Hf O O O Hf O Hf O O O O Hf O O Hf Hf O O O Hf O O Hf O Hf O O O Hf Hf O O O Hf Hf O O O O Hf O O O Ra Dy O O Ra Dy O Dy Dy O O O Ra O O O Ra", "tags": "101110011011010001010010011000100001011110010000100011110011111001010101211122122221221112212111211211222111121122221212211221122111221221112221111111111111111111", "positions_angstrom": [[8.14, 2.634, 9.967], [5.072, 6.774, 6.605], [5.195, 6.426, 10.204], [7.566, 4.463, 11.571], [0.306, 8.236, 12.125], [7.881, 7.636, 6.268], [1.552, 8.604, 6.611], [6.232, 8.461, 11.146], [4.579, 5.004, 9.692], [4.148, 9.952, 6.443], [5.786, 0.759, 10.87], [3.905, 5.016, 13.693], [2.979, 3.093, 6.512], [1.986, 2.15, 13.177], [3.766, 5.393, 8.335], [9.77, 1.144, 8.7], [4.413, 2.364, 6.744], [6.234, 9.023, 12.648], [8.202, 1.289, 9.104], [3.785, 4.203, 10.818], [1.189, 4.68, 8.094], [5.832, 3.13, 6.436], [2.266, 10.021, 12.393], [2.469, 7.542, 7.475], [9.342, 5.638, 5.547], [0.619, 6.653, 11.733], [1.447, 0.684, 13.362], [9.357, 4.074, 5.994], [6.7, 7.83, 8.46], [0.802, 9.751, 7.474], [0.988, 6.562, 10.155], [0.252, 5.694, 8.955], [4.373, 0.968, 5.896], [9.897, 6.681, 7.955], [2.63, 5.498, 6.012], [7.931, 6.734, 10.392], [3.447, 0.871, 8.897], [5.899, 2.366, 11.309], [0.722, 9.844, 10.054], [5.998, 4.17, 9.382], [9.732, 5.924, 12.152], [7.42, 2.819, 6.716], [1.883, 1.278, 8.714], [1.152, 10.366, 14.746], [0.444, 3.66, 5.906], [4.423, 2.023, 8.332], [1.805, 4.212, 6.637], [0.62, 0.262, 8.713], [3.722, 0.767, 14.814], [3.784, 10.035, 8.036], [9.432, 7.019, 6.415], [6.34, 7.835, 6.882], [7.593, 8.791, 13.519], [9.66, 4.843, 9.829], [6.491, 7.348, 9.996], [1.809, 6.175, 12.662], [8.34, 2.939, 5.308], [7.462, 1.465, 7.649], [1.643, 4.693, 14.966], [4.224, 0.603, 10.353], [5.048, 1.473, 15.417], [8.704, 5.462, 10.978], [2.519, 5.736, 14.054], [3.541, 6.37, 7.06], [8.438, 3.956, 7.392], [7.091, 0.353, 9.931], [2.795, 9.296, 5.738], [6.869, 3.441, 10.517], [5.598, 9.187, 6.318], [5.191, 8.523, 13.81], [0.24, 7.899, 5.871], [0.848, 9.679, 11.618], [7.729, 3.148, 22.674], [6.417, 4.877, 21.011], [4.805, 1.544, 19.152], [8.43, 9.589, 15.927], [7.728, 10.149, 22.675], [3.89, 1.394, 23.171], [6.15, 3.456, 18.898], [1.225, 6.643, 24.266], [7.772, 1.396, 24.631], [10.257, 6.645, 22.873], [10.256, 3.145, 22.875], [7.481, 3.167, 20.579], [2.519, 4.894, 24.643], [1.225, 3.143, 24.267], [1.223, 8.727, 19.931], [6.332, 0.495, 15.257], [1.005, 6.075, 18.082], [7.772, 4.896, 24.63], [6.479, 3.143, 24.261], [2.742, 6.996, 15.037], [9.142, 4.894, 23.159], [2.243, 3.17, 20.55], [0.462, 5.718, 16.24], [7.477, 10.264, 20.539], [0.079, 1.394, 24.687], [8.955, 4.793, 20.996], [6.471, 7.548, 16.891], [5.333, 1.393, 24.692], [10.204, 7.339, 15.432], [4.952, 1.8, 17.018], [1.225, 10.143, 24.267], [0.078, 4.895, 24.689], [2.479, 6.647, 22.685], [8.89, 6.313, 18.944], [10.154, 4.738, 19.126], [0.916, 3.037, 18.94], [5.108, 8.223, 18.33], [10.255, 10.143, 22.876], [0.071, 0.846, 17.571], [6.314, 1.482, 20.551], [5.003, 10.144, 22.88], [6.479, 6.642, 24.26], [2.52, 1.397, 24.644], [5.332, 8.392, 24.692], [6.558, 9.007, 15.514], [9.142, 1.394, 23.159], [8.825, 1.406, 21.094], [2.477, 3.148, 22.684], [7.73, 6.647, 22.674], [7.76, 6.502, 20.566], [3.703, 8.464, 20.959], [2.52, 8.396, 24.641], [3.892, 8.393, 23.17], [8.421, 8.423, 20.898], [4.995, 4.995, 19.603], [5.332, 4.893, 24.692], [7.771, 8.395, 24.629], [8.866, 3.038, 19.075], [2.527, 10.102, 20.517], [10.158, 1.441, 19.433], [0.078, 8.392, 24.689], [5.003, 3.143, 22.88], [6.141, 6.828, 19.451], [6.479, 10.142, 24.261], [9.143, 8.393, 23.159], [3.644, 4.878, 21.034], [8.577, 0.12, 18.957], [5.966, 9.797, 19.206], [5.004, 6.643, 22.878], [3.89, 4.893, 23.171], [2.477, 10.15, 22.685], [3.714, 1.495, 20.984], [10.499, 0.281, 12.513], [9.884, 8.567, 18.051], [2.26, 6.79, 20.3], [1.19, 1.242, 20.686], [5.247, 2.864, 14.587], [8.227, 1.886, 16.699], [3.948, 3.099, 12.681], [3.61, 3.273, 19.005], [9.677, 9.044, 14.307], [3.272, 9.125, 14.813], [3.373, 0.131, 18.768], [3.879, 6.495, 18.549], [1.096, 4.914, 20.565], [5.076, 5.233, 16.04], [4.586, 9.065, 16.491], [9.818, 4.324, 16.876], [5.891, 0.086, 12.332], [2.017, 2.126, 16.688]]}, "structure_after_r2SCAN": {"cell_angstrom": [10.5, 10.5, 30.0], "elements": "O O O O O O Si O Si Si Si O O O O O Si Si Si O O O O O O Si Si Si O O O Si O O O O Si O O O O Si O O O O Si Si O O Si Si O O Si O O O O O Si Si Si Si O O O Si O O O Si O O Hf O O Hf O Hf O O O Hf O Hf O O O O Hf O Hf Hf Hf Hf O O O O O O Hf O O O Hf O Hf O O O O Hf O O Hf Hf O O O Hf O O Hf O Hf O O O Hf Hf O O O Hf Hf O O O O Hf O O O Ra Dy O O Ra Dy O Dy Dy O O O Ra O O O Ra", "tags": "101110011011010001010010011000100001011110010000100011110011111001010101211122122221221112212111211211222111121122221212211221122111221221112221111111111111111111", "positions_angstrom": [[8.146, 2.663, 9.92], [5.072, 6.774, 6.605], [5.178, 6.486, 10.186], [7.605, 4.496, 11.557], [0.505, 8.286, 12.112], [7.881, 7.636, 6.268], [1.552, 8.604, 6.611], [6.204, 8.537, 11.11], [4.604, 5.043, 9.7], [4.148, 9.952, 6.443], [5.778, 0.836, 10.846], [4.026, 5.301, 13.812], [2.979, 3.093, 6.512], [1.831, 2.454, 12.963], [3.766, 5.393, 8.335], [9.77, 1.144, 8.7], [4.413, 2.364, 6.744], [6.253, 9.127, 12.607], [8.202, 1.289, 9.104], [3.834, 4.258, 10.833], [1.189, 4.68, 8.094], [5.832, 3.13, 6.436], [2.3, 10.292, 12.29], [2.469, 7.542, 7.475], [9.342, 5.638, 5.547], [0.706, 6.685, 11.724], [1.404, 0.967, 13.198], [9.357, 4.074, 5.994], [6.7, 7.83, 8.46], [0.802, 9.751, 7.474], [1.008, 6.568, 10.119], [0.252, 5.694, 8.955], [4.373, 0.968, 5.896], [9.897, 6.681, 7.955], [2.63, 5.498, 6.012], [7.92, 6.784, 10.414], [3.447, 0.871, 8.897], [5.894, 2.433, 11.236], [0.742, 9.811, 10.011], [6.041, 4.25, 9.355], [9.77, 6.026, 12.119], [7.42, 2.819, 6.716], [1.883, 1.278, 8.714], [1.173, 10.709, 14.613], [0.444, 3.66, 5.906], [4.423, 2.023, 8.332], [1.805, 4.212, 6.637], [0.62, 0.262, 8.713], [3.776, 1.319, 14.469], [3.784, 10.035, 8.036], [9.432, 7.019, 6.415], [6.34, 7.835, 6.882], [7.622, 8.907, 13.439], [9.643, 4.873, 9.816], [6.483, 7.393, 10.011], [1.88, 6.073, 12.584], [8.34, 2.939, 5.308], [7.462, 1.465, 7.649], [1.776, 5.046, 15.062], [4.232, 0.598, 10.324], [5.101, 1.869, 15.25], [8.728, 5.523, 10.987], [2.619, 6.029, 14.061], [3.541, 6.37, 7.06], [8.438, 3.956, 7.392], [7.087, 0.379, 9.913], [2.795, 9.296, 5.738], [6.894, 3.49, 10.496], [5.598, 9.187, 6.318], [5.193, 8.724, 13.772], [0.24, 7.899, 5.871], [0.918, 9.753, 11.585], [7.578, 3.695, 22.492], [6.269, 5.399, 20.841], [4.665, 2.046, 18.968], [8.424, 9.98, 15.755], [7.577, 10.696, 22.493], [3.739, 1.942, 22.99], [6.061, 4.129, 18.61], [1.074, 7.191, 24.085], [7.621, 1.944, 24.45], [10.106, 7.193, 22.691], [10.105, 3.692, 22.693], [7.36, 3.725, 20.367], [2.368, 5.441, 24.461], [1.074, 3.691, 24.085], [1.076, 9.267, 19.828], [6.296, 0.796, 15.206], [0.855, 6.635, 18.018], [7.621, 5.443, 24.448], [6.328, 3.69, 24.08], [2.57, 7.488, 14.728], [8.991, 5.442, 22.977], [2.111, 3.701, 20.37], [0.483, 6.155, 16.164], [7.337, 10.813, 20.344], [-0.072, 1.941, 24.506], [8.815, 5.325, 20.822], [6.388, 7.982, 16.846], [5.182, 1.94, 24.511], [10.09, 7.64, 15.288], [4.877, 2.313, 16.8], [1.074, 10.69, 24.086], [-0.073, 5.442, 24.507], [2.328, 7.194, 22.504], [8.671, 6.76, 18.741], [10.01, 5.251, 18.98], [0.801, 3.565, 18.759], [4.941, 8.717, 18.226], [10.104, 10.691, 22.694], [0.027, 1.27, 17.468], [6.188, 2.066, 20.308], [4.852, 10.691, 22.698], [6.328, 7.19, 24.079], [2.369, 1.944, 24.462], [5.181, 8.94, 24.51], [6.544, 9.335, 15.434], [8.991, 1.942, 22.978], [8.686, 1.95, 20.91], [2.326, 3.696, 22.502], [7.579, 7.195, 22.492], [7.616, 7.042, 20.391], [3.575, 9.008, 20.774], [2.369, 8.943, 24.459], [3.741, 8.941, 22.988], [8.286, 8.965, 20.683], [4.842, 5.555, 19.451], [5.181, 5.441, 24.51], [7.62, 8.942, 24.447], [8.745, 3.554, 18.87], [2.384, 10.633, 20.355], [10.042, 1.967, 19.256], [-0.073, 8.94, 24.507], [4.852, 3.691, 22.698], [5.956, 7.401, 19.388], [6.328, 10.69, 24.08], [8.992, 8.941, 22.977], [3.484, 5.412, 20.861], [8.398, 0.69, 18.758], [5.786, 10.327, 19.079], [4.853, 7.19, 22.696], [3.739, 5.441, 22.989], [2.326, 10.697, 22.503], [3.596, 2.016, 20.801], [10.49, 0.379, 12.361], [9.739, 9.046, 17.968], [2.095, 7.318, 20.15], [1.061, 1.784, 20.534], [5.556, 3.175, 14.386], [8.266, 2.237, 16.464], [3.924, 3.337, 12.826], [3.512, 3.782, 18.844], [9.676, 9.343, 14.225], [3.287, 9.537, 14.669], [3.23, 0.665, 18.578], [3.701, 7.052, 18.443], [0.941, 5.42, 20.427], [5.743, 5.334, 16.018], [4.524, 9.546, 16.352], [9.735, 4.827, 16.687], [5.936, 0.189, 12.295], [1.989, 2.556, 16.564]]}, "notes_on_the_results": {"known_limit": "Where our DFT code holds a lanthanide's 4f shell in the core, it uses pslibrary's PAW files with an added f projector. That projector was set by agreement with VASP, so a repeat in VASP isn't wholly independent. "}, "run_times": ["melt and quench of 2 cells with the learned potential PET-MAD, 64 runs (162 atoms): 3,016 to 5,166 s each on 4 vCPUs (AMD EPYC, Intel Xeon).", "r²SCAN relaxation in our DFT code, 126 runs (162 atoms): 286 to 3,027 s each on 16 vCPUs (AMD EPYC, Intel Xeon).", "HSE06 single point in our DFT code, 4 runs (162 atoms): 567 to 840 s each on 16 vCPUs (AMD EPYC)."]}